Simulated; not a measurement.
{"formula": "C2H8NO6P", "space_group": "P2_1/c", "property": "Bader charges", "method": {"name": "r²SCAN+rVV10, with Bader's analysis of the density", "program": "our DFT code", "known_error": "In our tests on over 100 crystals, our DFT code's and VASP's mean charges of an element differed by 0.01 e in the median, and by about 0.3 e at most, in perchlorates, where our DFT code's match a calculation with all the electrons."}, "notes": ["Sites are numbered by element in the order of the structure's list, and are given only where an element's atoms differ by 0.05 e or more.", "A Bader charge is not an oxidation state: in a salt it's usually smaller, and in an alloy it also counts how the atoms share the space.", "Our own script averages the atoms' charges, and gives any maximum of the density on a bond between two like atoms of a non-metal or metalloid to those atoms.", "The remaining notes are on the crystal's structure and ground state.", "In a crystal of molecules, the gap in r²SCAN+rVV10 was typically 35 to 45% narrower than by G₀W₀ in our tests."], "values": {"mean_charges_e": {"C": 0.99, "H": 0.48, "P": 3.87, "O": -1.42, "N": -1.16}, "charges_of_unlike_sites_e": {"C1": 1.71, "C2": 0.28, "H1": 0.11, "H2": 0.66, "H3": 0.16, "H4": 0.51, "H5": 0.51, "H6": 0.52, "H7": 0.67, "H8": 0.67, "O1": -1.24, "O2": -1.25, "O3": -1.54, "O4": -1.48, "O5": -1.52, "O6": -1.48}, "mean_basin_volumes_Å3": {"C": 6.8, "H": 2.6, "P": 2.9, "O": 16.8, "N": 12.6}}, "structure": {"cell": {"a": 9.493, "b": 7.65, "c": 9.174, "beta": 114.36}, "sites": [["C", "4e", 0.0141, 0.0882, 0.2772], ["C", "4e", 0.1365, 0.6443, 0.2198], ["H", "4e", 0.1144, 0.7479, 0.1315], ["H", "4e", 0.1246, 0.0633, 0.1418], ["H", "4e", 0.1838, 0.5333, 0.1806], ["H", "4e", 0.221, 0.6723, 0.9032], ["H", "4e", 0.2616, 0.6215, 0.4691], ["H", "4e", 0.3594, 0.7196, 0.3749], ["H", "4e", 0.3691, 0.2223, 0.9227], ["H", "4e", 0.4481, 0.0501, 0.6237], ["P", "4e", 0.3989, 0.1536, 0.2236], ["O", "4e", 0.0186, 0.1019, 0.1368], ["O", "4e", 0.119, 0.0322, 0.398], ["O", "4e", 0.2809, 0.011, 0.1469], ["O", "4e", 0.3355, 0.2033, 0.8039], ["O", "4e", 0.4462, 0.2497, 0.105], ["O", "4e", 0.4512, 0.5813, 0.1376], ["N", "4e", 0.2513, 0.706, 0.3767]], "relaxed_in": "r²SCAN+rVV10", "starting_structure": "a measured one from the Crystallography Open Database"}, "ground_state": {"method": "r²SCAN+rVV10", "program": "our DFT code", "energy_above_hull_meV_per_atom": 58, "magnetic_order": "none"}, "run_times": {"this_property": ["Our DFT code, r²SCAN+rVV10 single point with Bader charges (72 atoms, 64 k-points): 65 s on 16 vCPUs (Intel Xeon)."]}}